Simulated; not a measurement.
{"formula": "Ge(BF4)2", "space_group": "C2", "property": "piezoelectric response", "method": {"name": "r²SCAN+rVV10, from the Berry phases and stresses of strained cells, the Born charges and the vibrations at Γ, at 0 K, with the response to a field in r²SCAN", "program": "dft", "known_error": "In our tests of r²SCAN on three crystals like wurtzite, d₃₃ was 2 to 20% from the measured one, and a soft crystal's coefficients, or those whose electrons' and atoms' parts largely cancel, can be much further off."}, "notes": ["The coefficients are the independent ones of one domain, in Voigt's notation, with x along a and y in the plane of a and b. e is for a held strain, and d for a free crystal. Both change sign in the inverted crystal.", "The remaining notes are on the crystal's structure and ground state.", "The gap of a halide in r²SCAN+rVV10 is typically 25 to 35% too narrow, by our tests."], "caution": "Some of these results are doubtful; see the notes after them.", "structure": {"cell": {"a": 9.132, "b": 5.015, "c": 6.019, "beta": 112.21}, "sites": [["Ge", "2a", 0, 0, 0], ["B", "4c", 0.1973, 0.8234, 0.6903], ["F", "4c", 0.1269, 0.3123, 0.1818], ["F", "4c", 0.1367, 0.603, 0.7552], ["F", "4c", 0.1498, 0.0577, 0.7763], ["F", "4c", 0.1666, 0.8443, 0.4509]], "relaxed_in": "r²SCAN+rVV10", "starting_structure": "a guess, made by putting other elements into another crystal's structure, and relaxing or resizing it with learned potentials"}, "values": {"largest_longitudinal_e_C_per_m2": 0.68, "largest_longitudinal_d_pC_per_N": 25.8, "largest_shear_d_pC_per_N": 62.5, "size_of_hydrostatic_d_pC_per_N": 9.8, "largest_longitudinal_g_mV_m_per_N": 202, "largest_thickness_coupling_k2_percent": 9.6, "largest_shear_thickness_coupling_k2_percent": 19.1, "largest_clamped_film_e31f_C_per_m2": 0.75, "largest_harvesting_figure_GPa": 3.7, "e_C_per_m2": {"e14": -0.2, "e16": 0.6, "e21": 0.34, "e22": 0.1, "e23": 0.38, "e25": 0.0, "e34": 0.49, "e36": -0.06}, "d_pC_per_N": {"d14": -13.7, "d16": 59.2, "d21": 2.8, "d22": -0.5, "d23": 7.5, "d25": -3.3, "d34": 36.9, "d36": -4.8}, "elastic_constants_GPa": {"C11": 56.8, "C12": 11.4, "C13": 27.5, "C22": 43.9, "C23": 10.7, "C33": 45.2, "C44": 13.2, "C55": 27.5, "C66": 10.1, "C15": 6.9, "C25": -3.4, "C35": 8.7, "C46": -0.3}}, "ground_state": {"method": "r²SCAN+rVV10", "program": "dft", "energy_above_hull_meV_per_atom": 1, "magnetic_order": "none"}, "notes_on_the_results": {"notes": ["The longitudinal e is largest in size along (x, y, z) = (−0.66, 0.60, 0.47), at +0.68 C/m². Of that, −0.11 comes from the electrons with the atoms held, and +0.79 from the atoms' shifts.", "A plate's most nearly longitudinal thickness vibration has a coupling k² of up to 9.6%, with the plate's normal along (x, y, z) = (−0.17, 0.65, 0.74). Along it, the static permittivity with the cell held is 9.0, and the stiffness against stretching is 40 GPa. A shear thickness vibration's k² is up to 19.1%, with the normal along (x, y, z) = (−0.75, 0.00, 0.66). Its motion is along (x, y, z) = (0.00, 1.00, 0.00), with an e of 0.68 C/m² in size and a stiffness at zero field of 11.7 GPa. The static permittivity along that normal is 18.7.", "In a film that its substrate holds in the plane, the transverse coefficient e₃₁,f, which is the charge on its faces for a stretch in the plane, is up to 0.75 C/m² in size, with the film's normal along (x, y, z) = (−0.81, 0.50, 0.30). With that normal, e₃₁,f is −0.75 C/m² for a stretch along (x, y, z) = (0.43, 0.86, −0.28), against +0.03 for one across that. Of the −0.75, +0.03 comes from the electrons with the atoms held, and −0.78 from the atoms' shifts. The harvesting figure e₃₁,f²/ε is up to 3.7 GPa, with the normal along (x, y, z) = (−0.66, 0.59, 0.47), where e₃₁,f is 0.72 C/m² in size and the film's relative permittivity is 16.1.", "In size, the largest longitudinal d is 25.8 pC/N, along (x, y, z) = (−0.74, 0.58, 0.35). The largest voltage coefficient g of a plate with electrodes on its faces, which is d over the free crystal's permittivity, both along its normal, is 202 mV m/N, along (x, y, z) = (0.00, 0.66, 0.75). The largest shear coefficient of any cut is 62.5 pC/N in size, with the field along (x, y, z) = (−0.94, 0.00, 0.34), and the shear in a plane that contains the field. The hydrostatic coefficient, which is the polarisation that an equal pressure on all sides gives, is 9.8 pC/N in size. For a field along the polar axis, in whichever sense gives the larger result, the least of the three principal strain coefficients is −0.5 pC/N. That is no further from zero than its error of 0.8 pC/N, so its sign isn't settled."]}, "run_times": {"this_property": ["r²SCAN+rVV10 finite-difference Γ-point phonons with their ground state (11 atoms, 72 k-points): 78 s on 16 vCPUs (Intel Xeon).", "r²SCAN DFPT permittivity and Born charges with their ground state (11 atoms, 72 k-points, further k-points of its own for the field's response): 10 s on 16 vCPUs (AMD EPYC).", "r²SCAN+rVV10 single point with Berry-phase polarisation, 9 runs (11 atoms, 100 k-points): 14 to 19 s each on 4 vCPUs (Intel Xeon), summing to 2.5 min.", "Together these used 34 vCPU-minutes."]}}